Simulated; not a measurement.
{"formula": "FeBr2", "space_group": "P-3m1", "property": "a calculation that gave no result", "of": "the electronic and static permittivities, Born charges and optical vibrations at Γ", "method": {"name": "the dielectric response, starting from the crystal as relaxed in r²SCAN+rVV10", "program": "our DFT code", "in_general": "Perturbation theory gives the electronic permittivity and, except in most magnets, the Born charges. Where it can't take the ground state's functional, another stands in. Harmonic vibrations give the ions' part. Against measurements, r²SCAN's electronic permittivity was typically 5% off (HSE06's 2%), at worst 31% high or 66% low, and the top frequency 3%. Across 120 crystals, r²SCAN's static permittivity was typically 4% off below 20, and 21% above. Our DFT code gives the electrons' response and force constants. A repeat uses VASP. Our own scripts take slopes where runs give only forces or Berry phases, impose symmetry and sum rules, find the modes, and apply Gonze and Lee's formulas."}, "notes": ["Its times may leave out other runs that it had begun."], "structure": {"cell": {"a": 3.735, "c": 6.191}, "sites": [["Fe", "1a", 0, 0, 0], ["Br", "2d", "1/3", "2/3", 0.2392]], "relaxed_in": "r²SCAN+rVV10", "starting_structure": "a measured one from the Crystallography Open Database"}, "notes_on_the_results": {"notes": ["The electrons, or their response, did not reach self-consistency."]}, "run_times": {"this_calculation": ["Our DFT code, r²SCAN+rVV10 finite-difference Γ-point phonons with their ground state, with its SCF unconverged, 2 runs (12 atoms, 120 k-points, spin-polarised): 7.7 to 13 min each on 16 vCPUs (AMD EPYC)."]}}